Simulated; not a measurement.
{"formula": "Pd6SnTe2", "space_group": "I4mm", "property": "Mössbauer parameters", "of": {"nucleus": "119Sn"}, "method": {"name": "r²SCAN", "program": "dft", "known_error": "In our tests its isomer shifts missed 27 measured ones by 0.12 mm/s on average, and its splittings were typically a quarter off, and too large for tin(II)."}, "notes": ["The parameters are for atoms at rest. Velocities are for the γ ray of 23.87 keV. The splitting has the sign of eQVzz, for the excited level's tabulated quadrupole moment Q of −132 mb (Stone, IAEA, INDC(NDS)-0833, 2021).", "The isomer shift is against CaSnO₃ or SnO₂, from the density at the nucleus by a straight line that is fitted to the measured shifts of 27 sites. How well it ranks similar crystals hasn't been tested.", "Spin–orbit coupling is left out, which can move the gradients at and beside Sn and Te. In our tests it moved some heavy elements' by next to nothing, and Bi's in Bi₂Se₃ by over half."], "structure": {"cell": {"a": 4.051, "c": 20.812}, "sites": [["Pd", "2a", 0, 0, 0], ["Pd", "2a", 0, 0, 0.3009], ["Pd", "4b", 0, 0.5, 0.094], ["Pd", "4b", 0, 0.5, 0.4053], ["Sn", "2a", 0, 0, 0.4981], ["Te", "2a", 0, 0, 0.1752], ["Te", "2a", 0, 0, 0.8169]], "relaxed_in": "r²SCAN", "starting_structure": "a calculated one from the Alexandria database"}, "values": {"sites": {"Sn": {"isomer_shift_mm_per_s": 1.59, "quadrupole_splitting_mm_per_s": 0.28, "Vzz_1e21_V_per_m2": -3.33, "asymmetry": 0, "Vzz_axis": "along c"}}}, "ground_state": {"method": "r²SCAN", "program": "dft", "energy_above_hull_meV_per_atom": 16, "magnetic_order": "none"}, "notes_on_the_results": {"notes": ["By Löwdin's projections, Sn's valence shell holds 1.40 s and 2.58 p electrons, of which the p orbital along the axis of Vzz holds 0.91 electrons, and the two across it 0.83 each on average. These counts move charge from anions to cations, so they compare only between sites with like neighbours, and to about 0.03 electron. In our tests an imbalance of under 0.2 electron followed the gradient poorly. In a few test crystals an s electron was worth about +3.6 mm/s of shift, and a p electron −0.4."]}, "run_times": {"this_property": ["r²SCAN single point with electric field gradients (9 atoms, 2,304 k-points): 23 s on 16 vCPUs (AMD EPYC).", "r²SCAN single point with electric field gradients (9 atoms, 1,152 k-points): 53 s on 4 vCPUs (AMD EPYC).", "r²SCAN single point (9 atoms, 576 k-points): 39 s on 4 vCPUs (AMD EPYC).", "Together these used 12 vCPU-minutes."]}}